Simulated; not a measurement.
{"formula": "Ni2HfTe3", "space_group": "P2_1/m", "property": "relaxed structure and formation energy", "method": {"name": "r²SCAN+rVV10", "program": "dft", "known_error": "On layered crystals in our tests, it missed measured formation enthalpies by 0.08 eV per atom and volumes by 1.9% on average. Its competing phases and elements may have used any of our builds. Put on one zero, their energies agreed within 0.13 meV per atom in nine of ten, but about one magnetic run in fifty ended in another state."}, "notes": ["A learned potential took the relaxation's first steps, and DFT finished it. No distortion of lower symmetry was looked for, except any that an order of spins or orbitals brings, so the crystal may be unstable against one.", "The values with spin–orbit coupling rest on a further run, with no atom moved and the spins started along c. All the others leave it out.", "The hull is built from a list of measured and predicted phases of these elements, in the same method. Most of those were relaxed by a learned potential and then loosely by DFT, which in a few left the potential's cell as it was.", "In our tests the cohesive energies of 22 transition metals missed by 0.4 eV per atom on average, and a compound carries its elements' errors in proportion.", "The states at the Fermi level are averaged over about 0.1 eV.", "A label such as Ni1 counts that element's sites, in the structure's order.", "Our list of phases has no other structure of this formula, so none was compared."], "caution": "Some of these results are doubtful; see the notes after them.", "structure": {"cell": {"a": 7.467, "b": 3.868, "c": 10.269, "beta": 105.91}, "sites": [["Ni", "2e", 0.0408, 0.25, 0.431], ["Ni", "2e", 0.5905, 0.25, 0.0886], ["Hf", "2e", 0.202, 0.25, 0.6984], ["Te", "2e", 0.582, 0.25, 0.8421], ["Te", "2e", 0.732, 0.25, 0.5067], ["Te", "2e", 0.9528, 0.25, 0.1651]], "relaxed_in": "r²SCAN+rVV10", "before_relaxation": {"source": "a calculated one, made by putting other elements into a structure from the Materials Project or the Crystallography Open Database and relaxing it with the learned potential PET-OMat", "space_group": "P2_1/m", "cell": {"a": 7.574, "b": 3.882, "c": 10.389, "beta": 107.04}, "sites": [["Ni", "2e", 0.0393, 0.25, 0.4305], ["Ni", "2e", 0.5926, 0.25, 0.09], ["Hf", "2e", 0.2011, 0.25, 0.7002], ["Te", "2e", 0.5815, 0.25, 0.8445], ["Te", "2e", 0.7318, 0.25, 0.5049], ["Te", "2e", 0.9555, 0.25, 0.166]]}}, "values": {"formation_energy_eV_per_atom": -0.549, "energy_above_hull_meV_per_atom": 60, "cohesive_energy_eV_per_atom": 4.55, "band_gap_eV": 0.0, "states_at_fermi_level_per_eV_per_atom": 0.64, "unenhanced_sommerfeld_coefficient_mJ_per_K2_per_mol_of_atoms": 1.51, "density_g_per_cm3": 7.9, "volume_Å3_per_atom": 23.77, "magnetic_order": "ferromagnetic", "kind_of_order_is_decided_in_this_method": false, "net_moment_μB_per_formula_unit": 0.8, "formation_energy_with_spin_orbit_eV_per_atom": -0.545, "band_gap_with_spin_orbit_eV": 0.0, "states_at_fermi_level_with_spin_orbit_per_eV_per_atom": 0.65, "dimensions_of_bonding": 2, "is_polar": false, "nearest_neighbours_Å": {"Ni–Te": 2.51, "Ni–Hf": 2.68}, "neighbours": {"Ni1": "4 Te (2 at 2.54 and 2 at 2.63 Å), 2 Ni at 2.57 Å and 3 Hf (1 at 2.68 and 2 at 2.73 Å) [NiTe₄ tetrahedron, angles 99 to 120°]", "Ni2": "4 Te (1 at 2.51, 2 at 2.53 and 1 at 2.60 Å), 2 Ni at 2.74 Å and 2 Hf at 3.01 Å [NiTe₄ tetrahedron, angles 92 to 119°]", "Hf": "5 Ni (1 at 2.68, 2 at 2.73 and 2 at 3.01 Å) and 5 Te (3 at 2.82 and 2 at 3.00 Å) [1 more Te at 3.52 Å]", "Te1": "3 Ni (1 at 2.51 and 2 at 2.53 Å) and 1 Hf at 2.82 Å", "Te2": "3 Ni (2 at 2.54 and 1 at 2.63 Å) and 2 Hf at 3.00 Å", "Te3": "2 Ni at 2.60 and 2.63 Å and 2 Hf at 2.82 Å"}, "shortest_distances_of_other_pairs_Å": {"Hf–Hf": 3.87}, "lowest_mixture_of_other_formulas": [{"formula": "NiHfTe2", "space_group": "P3m1", "share_of_atoms": 0.667, "formation_energy_eV_per_atom": -0.81, "structure_is_from": "our own calculations"}, {"formula": "NiTe", "space_group": "R3m", "share_of_atoms": 0.333, "formation_energy_eV_per_atom": -0.208, "structure_is_by_analogy": true}], "energy_above_that_mixture_meV_per_atom": 60}, "notes_on_the_results": {"notes": ["Another state ties with parallel spins, which are shown by convention.", "Through its 4 Te, Ni1 shares edges with 2 Ni and 3 Hf, and corners with 3 Ni (Ni–Te–Ni 99 to 105°) and 2 Hf. Through its 4 Te, Ni2 shares edges with 2 Ni and 2 Hf, and corners with 3 Ni (Ni–Te–Ni 100 to 105°) and 1 Hf. Through its 5 Te, Hf shares edges with 5 Ni and 2 Hf, and corners with 3 Ni.", "The strongest bonds, judged by their lengths, form layers, and the shortest contact between those is Te–Te at 3.90 Å.", "The formation energy is relative to ferromagnetic fcc Ni, hcp Hf and trigonal Te.", "The magnetic order is undecided, since the lowest states are too close to rank with confidence. DFT often gives a metal weak moments that the real one lacks, so this one's may not be real."]}, "run_times": {"relaxation_and_ground_state": ["r²SCAN+rVV10 single point (12 atoms, 36 k-points, spin-polarised): 31 s on 4 vCPUs (AMD EPYC).", "r²SCAN+rVV10 single point, 21 runs (light settings): from 9 s (12 atoms, 150 k-points) to 2.1 min (24 atoms, 90 k-points, spin-polarised) on 16 vCPUs (AMD EPYC), summing to 16 min.", "r²SCAN+rVV10 relaxation, 5 runs (spin-polarised): from 52 s (12 atoms, 336 k-points, 3 steps) to 3.0 min (24 atoms, 168 k-points, 5 steps) on 16 vCPUs (AMD EPYC), summing to 8.7 min.", "r²SCAN+rVV10 single point, 11 runs (spin-polarised, light settings): from 79 s (24 atoms, 84 k-points) to 7.5 min (12 atoms, 150 k-points) on 16 vCPUs (AMD EPYC), summing to 39 min.", "r²SCAN+rVV10 single point with band energies (12 atoms, 336 k-points, bands at 234 k-points, spin-polarised): 62 s on 16 vCPUs (AMD EPYC).", "r²SCAN+rVV10 single point with density of states (12 atoms, 70 k-points, 560-point k-mesh for the density of states, spin-polarised): 34 s on 16 vCPUs (AMD EPYC).", "r²SCAN+rVV10+SOC single point with density of states (12 atoms, 70 k-points, 560-point k-mesh for the density of states): 1.8 min on 16 vCPUs (AMD EPYC).", "Together these used 18 vCPU-hours."]}}